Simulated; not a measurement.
{"formula": "GeSb2Se4", "space_group": "R-3m", "property": "Seebeck coefficient against doping and temperature", "of": {"carriers": "holes"}, "method": {"name": "Boltzmann equation at a constant relaxation time, on r²SCAN's bands with spin–orbit coupling and without rVV10", "program": "The DFT code and BoltzTraP2 26.3.1", "known_error": "In our tests on 18 doped crystals with gaps under 1 eV in r²SCAN, it missed 76 measured coefficients by 24 μV/K in the median, and nine in ten by under 100. Our checks add no k-points between the lines that a note describes, so a value can occasionally be off by several times what they show, above all where many bands cross near an edge, as in a supercell."}, "notes": ["Each mass is that of one parabolic band with as many holes and the same conductivity or Seebeck coefficient. Those are of the holes alone, and count the undoped crystal's own among them.", "The values without an axis are for grains of all orientations side by side.", "While one sign of carrier conducts, the coefficient depends on how the relaxation time changes with energy, and not on its length. The second set of values has scattering in proportion to the density of states, which in doped crystals missed measurements by more, nearly always falling short, and sometimes had the wrong sign.", "Doping only moves the Fermi level in the static crystal's bands, which is crude at 10²¹ per cm³. Phonon drag and polarons are left out, and whether the crystal can be so doped or so heated isn't calculated."], "caution": "Some of these results are doubtful; see the notes after them.", "values": {"net_doping_per_cm3": [1e+18, 1e+19, 1e+20, 1e+21], "seebeck_coefficient_microvolt_per_K": {"300 K": [286, 141, 117, 45], "600 K": [150, 300, 200, 88], "900 K": [54, 209, 259, 121]}, "seebeck_coefficient_with_scattering_by_density_of_states_microvolt_per_K": {"300 K": [207, 59, -13, 10], "600 K": [43, 128, 24, 14], "900 K": [-33, 35, 68, 19]}, "seebeck_coefficient_by_axis_microvolt_per_K": {"a": {"300 K": [289, 143, 109, 42], "600 K": [119, 290, 190, 85], "900 K": [17, 176, 250, 118]}, "c": {"300 K": [274, 132, 147, 52], "600 K": [307, 337, 232, 96], "900 K": [241, 338, 287, 127]}}, "conductivity_over_relaxation_time_1e18_per_ohm_m_s": {"300 K": [0.14, 1.2, 9.6, 70], "600 K": [0.29, 1.0, 8.7, 64], "900 K": [1.3, 1.5, 7.5, 57]}, "conductivity_over_relaxation_time_by_axis_1e18_per_ohm_m_s": {"a": {"300 K": [0.17, 1.5, 11, 74], "600 K": [0.37, 1.2, 10, 68], "900 K": [1.6, 1.8, 8.5, 60]}, "c": {"300 K": [0.084, 0.66, 6.0, 61], "600 K": [0.15, 0.64, 6.1, 56], "900 K": [0.64, 0.91, 5.7, 49]}}, "undoped_seebeck_coefficient_microvolt_per_K": {"300 K": -25, "600 K": 23, "900 K": 33}, "undoped_seebeck_coefficient_with_scattering_by_density_of_states_microvolt_per_K": {"300 K": -37, "600 K": -30, "900 K": -41}, "undoped_seebeck_coefficient_by_axis_microvolt_per_K": {"a": {"300 K": -53, "600 K": -10, "900 K": -4}, "c": {"300 K": 120, "600 K": 218, "900 K": 223}}, "undoped_conductivity_over_relaxation_time_1e18_per_ohm_m_s": {"300 K": 0.013, "600 K": 0.28, "900 K": 1.3}, "undoped_conductivity_over_relaxation_time_by_axis_1e18_per_ohm_m_s": {"a": {"300 K": 0.016, "600 K": 0.36, "900 K": 1.6}, "c": {"300 K": 0.006, "600 K": 0.12, "900 K": 0.62}}, "undoped_carriers_of_each_sign_per_cm3": {"300 K": 4.2e+16, "600 K": 1.3e+18, "900 K": 7.6e+18}, "fermi_level_below_the_valence_band_top_eV": {"300 K": [-0.01, 0.07, 0.21, 0.4], "600 K": [-0.08, 0.01, 0.16, 0.38], "900 K": [-0.11, -0.07, 0.1, 0.34]}, "conductivity_mass_in_electron_masses": {"300 K": [0.2, 0.23, 0.29, 0.4], "600 K": [0.27, 0.28, 0.32, 0.44], "900 K": [0.35, 0.35, 0.38, 0.5]}, "seebeck_mass_in_electron_masses": {"300 K": [0.2, 0.26, 0.94, 1.5], "600 K": [0.5, 0.57, 1.0, 1.5], "900 K": [0.95, 0.98, 1.2, 1.5]}, "highest_power_factor_over_relaxation_time_1e10_W_per_m_K2_s": {"300 K": 19, "600 K": 54, "900 K": 86}, "doping_at_that_power_factor_per_cm3": {"300 K": 3e+20, "600 K": 5e+20, "900 K": 7e+20}, "seebeck_coefficient_at_that_power_factor_microvolt_per_K": {"300 K": 81, "600 K": 119, "900 K": 146}, "with_a_coefficient_of_at_least_100_microvolt_per_K": {"highest_power_factor_over_relaxation_time_1e10_W_per_m_K2_s": {"300 K": 17}, "doping_at_that_power_factor_per_cm3": {"300 K": 2e+20}, "seebeck_coefficient_at_that_power_factor_microvolt_per_K": {"300 K": 101}}, "gap_of_these_bands_eV": 0.2}, "structure": {"cell": {"a": 4.009, "c": 38.682}, "sites": [["Ge", "3a", 0, 0, 0], ["Sb", "6c", 0, 0, 0.4236], ["Se", "6c", 0, 0, 0.1302], ["Se", "6c", 0, 0, 0.2923]], "relaxed_in": "r²SCAN+rVV10", "starting_structure": "a calculated one from the Open Quantum Materials Database"}, "ground_state": {"method": "r²SCAN+rVV10", "program": "dft", "energy_above_hull_meV_per_atom": 30, "magnetic_order": "none"}, "notes_on_the_results": {"notes": ["The undoped crystal's own electrons and holes change the coefficient by 10 μV/K or more up to 10¹⁹ per cm³ at 600 K and up to 10¹⁹ at 900 K, and the second set's often at heavier doping and lower temperature too. Those values hang on the gap, and on giving electrons and holes the same relaxation time. r²SCAN usually makes a gap too narrow. HSE06 gives these bands a gap of 0.30 eV.", "The bands have a gap of 0.20 eV, against a gap of 0.29 eV without spin–orbit coupling.", "The sums count the calculated bands' states within 1.2 eV of the band edges, with BoltzTraP2's limit on the Fermi function's argument (fd._FD_XMAX) set to 60. For the second set, our script finds the mean squared velocity at each energy in bins of 0.005 meV, on up to eight randomly shifted k-meshes.", "BoltzTraP2 interpolated the bands from 2,057 k-points that symmetry leaves distinct, and misses further points near the edges by about 1 meV. The crystal's lattice planes lie up to 12.9 Å apart, so each k-point near a band edge was put on a line of 16 across the zone, at right angles to those planes. As a check, the sums were repeated with lines of half as many, and with a Fourier series that is smoother from one line to the next, and on a coarser mesh of the interpolated bands, each time with other random shifts. That changes the given tables of Seebeck coefficients and conductivities by 1% or less, with a coefficient's size taken as at least 86 μV/K and at most 500.", "The undoped values hang on the gap, and the coefficient above all on the assumption that electrons and holes have the same relaxation time. At 600 and 900 K the two sets disagree even in its sign, so the bands alone don't settle it. At 300 K they hold only for a perfect crystal, since a real one's defects can outnumber so few carriers.", "The highest power factor is sought among the dopings of 10¹⁷ to 10²¹ per cm³ that give the coefficient the carriers' own sign, and leave the Fermi level within 0.5 eV of the gap. At 300 K its coefficient is under 100 μV/K in size, so the carriers' own conduction of heat would leave a poor thermoelectric.", "The remaining notes are on the crystal's structure and ground state.", "In r²SCAN+rVV10, a gap as narrow as this crystal's is often half the real one, or less."]}, "run_times": {"this_property": ["r²SCAN single point, 2 runs (7 atoms): 5 s (64 k-points) and 7 s (256 k-points) on 4 vCPUs (AMD EPYC).", "r²SCAN single point with band energies, 3 runs (7 atoms, 128 k-points): from 5 s (bands at 3 k-points) to 12 s (bands at 89 k-points) on 4 vCPUs, summing to 23 s.", "r²SCAN+SOC single point with band energies, 4 runs (7 atoms, 98 k-points): from 8 s (bands at 21 k-points) to 23 s (bands at 128 k-points) on 16 vCPUs (AMD EPYC), summing to 60 s.", "r²SCAN+SOC single point with band energies, 8 runs (7 atoms, 98 k-points): from 1.7 min to 8.7 min (both of those: bands at 226 k-points) on 4 vCPUs (Intel Xeon), summing to 40 min.", "BoltzTraP2, band interpolation and Boltzmann transport, 4 runs (7 atoms, 7 bands): from 32 s (1,041 irreducible k-points) to 67 s (2,057 irreducible k-points) on 4 vCPUs (Intel Xeon), summing to 3.3 min.", "Together these used 3.2 vCPU-hours."]}}